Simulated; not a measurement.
{"formula": "LaTi2Al20", "space_group": "Fd-3m", "property": "relaxed structure and ground state", "method": {"name": "HSEsol", "program": "dft", "in_general": "The crystal is relaxed with density functional theory in a plane-wave PAW code, using HSEsol, a hybrid of PBEsol with a quarter of exact exchange at short range, with spin. DFT starts from a learned potential's guess (PET-MAD or PET-OMat) where that lies near the starting structure, and from the starting structure too where the guess goes far. A few collinear magnetic orders are tried wherever a moment survives, and the relaxation keeps the starting symmetry unless such an order lowers it. All this is at 0 K, for perfectly ordered crystals, without zero-point energy, spin–orbit coupling, a Hubbard U or long-range dispersion forces. Here r²SCAN relaxes each crystal first and searches its magnetic orders. HSEsol then relaxes it again on a coarser k-mesh, and its energy is corrected to the usual mesh by the change that r²SCAN shows between the two. In HSE06, where we tested it, that leaves an error of about 2 meV per atom in an insulator, and up to 20 in a metal. Where both functionals give a crystal no moments and a gap of over 0.15 eV, and r²SCAN shows that the coarser mesh displaces its structure, that is corrected in the same way.", "caveats": ["HSEsol keeps HSE06's screening length, which HSE06's authors chose partly by its agreement with 13 solids' measured band gaps."]}, "notes": ["HSEsol began from r²SCAN's result, and ran on a coarser k-mesh. Its energy is corrected to the usual mesh by the change that r²SCAN shows between the two, which in a metal leaves it uncertain by 5 to 20 meV per atom."], "values": {"volume_Å3_per_atom": 16.94, "density_g_per_cm3": 3.3, "formation_energy_eV_per_atom": -0.286, "band_gap_eV": 0.0, "magnetic_order": "none"}, "structure": {"origin_choice": 2, "cell": {"a": 14.608}, "sites": [["La", "8a", 0.125, 0.125, 0.125], ["Ti", "16d", 0.5, 0.5, 0.5], ["Al", "16c", 0, 0, 0], ["Al", "48f", 0.4878, 0.125, 0.125], ["Al", "96g", 0.0591, 0.0591, 0.3256]], "relaxed_in": "HSEsol", "starting_structure": "a measured one from the Crystallography Open Database", "before_relaxation": {"space_group": "Fd-3m", "origin_choice": 2, "cell": {"a": 14.771}, "sites": [["La", "8a", 0.125, 0.125, 0.125], ["Ti", "16d", 0.5, 0.5, 0.5], ["Al", "16c", 0, 0, 0], ["Al", "48f", 0.4871, 0.125, 0.125], ["Al", "96g", 0.0591, 0.0591, 0.3256]]}}, "measured": ["Measured at 298 K: a = 14.771 Å (Kangas et al., Journal of Solid State Chemistry, 2012; COD 1562862). The relaxed volume is 3.3% smaller. In the measured cell, the relaxed fractional coordinates put every atom within 0.01 Å of its measured place."], "notes_on_the_results": {"notes": ["Relaxed LaTi₂Al₂₀: space group Fd-3m, 46 atoms in the primitive cell, 16.94 Å³ per atom, 3.30 g/cm³", "Neighbours: La has 16 Al (4 at 3.16 and 12 at 3.23 Å). Ti has 12 Al (6 at 2.59 and 6 at 2.83 Å) [icosahedron]. Al1 has 12 Al at 3.12 Å and 2 La at 3.16 Å. Al2 has 2 Ti at 2.59 Å and 10 Al (2 at 2.73, 4 at 2.83 and 4 at 2.87 Å). Al3 has 10 Al at 2.72 to 3.12 Å, 1 Ti at 2.83 Å and 1 La at 3.23 Å.", "Formation energy: −0.286 eV per atom, from double hcp La (space group P6_3/mmc), ω-Ti (space group P6/mmm, ferrimagnetic in the lowest state that our search found in HSEsol, unlike the real metal; HSEsol puts this form 27 meV per atom lower than hcp Ti) and fcc Al (space group Fm-3m).", "Magnetism: no moments. No lower state with moments came from a search in r²SCAN, or from a start with high spins in HSEsol.", "r²SCAN had relaxed the crystal to 17.10 Å³ per atom.", "Band gap (HSEsol): none, so it is a metal."]}, "run_times": {"this_calculation": ["The learned potential PET-MAD, first guess at the structure, which DFT may not use (46 atoms): 7 s on 4 vCPUs (AMD EPYC).", "r²SCAN single point, 2 runs (46 atoms, 16 k-points): 10 s and 18 s (spin-polarised) on 4 vCPUs.", "r²SCAN single point, 2 runs (46 atoms, 5×5×5 k-mesh): 6 to 9 s each on 16 vCPUs (AMD EPYC).", "r²SCAN relaxation (46 atoms, 4×4×4 k-mesh, 4 steps): 13 s on 16 vCPUs (AMD EPYC).", "HSEsol single point, 3 runs (46 atoms, 16 k-points): from 3.9 min to 9.2 min (both of those: spin-polarised) on 16 vCPUs, summing to 17 min.", "HSEsol relaxation (46 atoms, 16 k-points, 4 steps): 4.7 min on 16 vCPUs (AMD EPYC).", "Together these used 6.1 vCPU-hours."]}}